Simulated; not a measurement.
{"formula": "C5H8N10", "space_group": "P2_1", "property": "refractive index and optical absorption", "method": {"name": "r²SCAN+rVV10 by independent particles, moved to HSE06's gap, without excitons, local fields, phonons or spin–orbit coupling", "program": "dft", "known_error": "In our tests on three crystals of molecules or rare-gas atoms the refractive index was 6 to 9% too high, partly because their relaxed cells are denser than the measured ones."}, "notes": ["Local fields, which are strong in a molecule or a molecular ion, would lower the index most along its bonds, and can halve the birefringence.", "The onsets rest on HSE06's gap, which is too narrow in such crystals, and leave out excitons, which lower a real edge and so take back much of that error, or reverse it. In our two tests, that gap lay 0.3 and 0.4 eV above the measured edge of absorption.", "Coordinates of k are in the reciprocal axes of the conventional cell.", "The remaining notes are on the crystal's structure and ground state.", "In a crystal of molecules, the gap in r²SCAN+rVV10 was typically 35 to 45% narrower than by G₀W₀ in our tests."], "caution": "Some of these results are doubtful; see the notes after them.", "values": {"refractive_index_at_long_wavelengths": 1.72, "electronic_permittivity": 2.96, "refractive_index_at_589_nm": 1.75, "refractive_index_at_589_nm_by_polarisation": {"at 24° from a": 1.48, "along b": 1.85, "at 37° from c": 1.9}, "birefringence_at_long_wavelengths": 0.385, "birefringence_at_589_nm": 0.416, "abbe_number": 30, "onset_of_direct_absorption_at_1_per_μm_eV": 4.64, "onset_above_band_gap_eV": 0.01, "onset_of_direct_absorption_at_10_per_μm_eV": 5.21, "direct_absorption_at_589_nm_per_μm": 0, "efficiency_of_an_ideal_solar_cell_0.5_μm_thick_by_direct_absorption_percent": 0.0}, "structure": {"cell": {"a": 3.537, "b": 15.835, "c": 8.249, "beta": 102.4}, "sites": [["C", "2a", 0.0185, 0, 0.0602], ["C", "2a", 0.1055, 0.3172, 0.101], ["C", "2a", 0.13, 0.2141, 0.596], ["C", "2a", 0.1938, 0.4756, 0.0968], ["C", "2a", 0.2503, 0.3952, 0.1685], ["H", "2a", 0.0911, 0.884, 0.3076], ["H", "2a", 0.1227, 0.0907, 0.5241], ["H", "2a", 0.0989, 0.6678, 0.7439], ["H", "2a", 0.2122, 0.7998, 0.5538], ["H", "2a", 0.2275, 0.4056, 0.5808], ["H", "2a", 0.4414, 0.6152, 0.6819], ["H", "2a", 0.4654, 0.2528, 0.8103], ["H", "2a", 0.4868, 0.1435, 0.7729], ["N", "2a", 0.0201, 0.754, 0.9574], ["N", "2a", -0.0099, 0.148, 0.5002], ["N", "2a", 0.0094, 0.2916, 0.5462], ["N", "2a", 0.1379, 0.3601, 0.6511], ["N", "2a", 0.1936, 0.0187, 0.1905], ["N", "2a", 0.2562, 0.6648, 0.6541], ["N", "2a", 0.3872, 0.5305, 0.2095], ["N", "2a", 0.3848, 0.2026, 0.7364], ["N", "2a", 0.4475, 0.9865, 0.6579], ["N", "2a", 0.4757, 0.4046, 0.3218]], "relaxed_in": "r²SCAN+rVV10", "starting_structure": "a measured one from the Crystallography Open Database"}, "ground_state": {"method": "r²SCAN+rVV10", "program": "dft", "energy_above_hull_meV_per_atom": 290, "magnetic_order": "none"}, "notes_on_the_results": {"notes": ["Every transition is moved up by 1.17 eV, which makes the least direct gap 4.64 eV, as in HSE06. That is also its band gap, to within 0.02 eV.", "The transition across r²SCAN+rVV10's least direct gap, at the zone-boundary point k = (0.5, 0, −0.5), is weak: its Kane energy 2|p|²/m is 0.10 eV, as a mean over polarisations. That is summed over the 2 transitions within about 0.03 eV of the lowest. The first transition at that point whose mean Kane energy is 1 eV or more lies 1.11 eV higher.", "Some polarisation reaches 1 per μm at 4.64 eV, but from 4.83 to 5.13 eV none does, and only at 5.20 eV do they all. The first polarisation lies along b and the last at 32° from a, 90° apart. In between, the strongest absorption falls back to 0.00 per μm, at 4.97 eV.", "Up to 12 eV, the mean ε₂, smoothed by 0.1 eV, has peaks of 4.3 at 5.7 eV, 4.8 at 6.6 eV, 4.0 at 7.8 eV and 3.6 at 9.5 eV.", "A weaker band lies below the main absorption, and the onset at 1 per μm may be either's.", "The remaining notes are on the crystal's structure and ground state.", "Its volume ends 7% smaller and its cell's a ends 6% shorter than in the measured structure from which it began. The calculation leaves out thermal and zero-point expansion."]}, "run_times": {"this_property": ["HSE06 single point with band energies (46 atoms, 12 k-points, bands at 4 k-points): 25 s on 16 vCPUs (AMD EPYC).", "r²SCAN+rVV10 single point with independent-particle optics (46 atoms, 48 k-points, 189 bands, k·p interpolation between the k-points): 42 s on 16 vCPUs (AMD EPYC).", "r²SCAN+rVV10 single point with independent-particle optics (46 atoms, 48 k-points, 1 k-point for the optics, 65 empty bands): 41 s on 16 vCPUs (Intel Xeon).", "Together these used 29 vCPU-minutes."]}}